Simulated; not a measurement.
{"formula": "La6Sb2TeSe3", "space_group": "C2/m", "property": "Bader charges", "method": {"name": "r²SCAN+rVV10, with Bader's analysis of the density", "program": "our DFT code", "known_error": "In our tests on over 100 crystals, our DFT code's and VASP's mean charges of an element differed by 0.01 e in the median, and by about 0.3 e at most, in perchlorates, where our DFT code's match a calculation with all the electrons."}, "notes": ["A Bader charge is not an oxidation state: in a salt it's usually smaller, and in an alloy it also counts how the atoms share the space.", "Our own script averages the atoms' charges, and gives any maximum of the density on a bond between two like atoms of a non-metal or metalloid to those atoms.", "Electrons between the atoms, as in an electride, count as an atom's unless the density has a maximum there.", "The values leave out spin–orbit coupling."], "structure": {"cell": {"a": 19.382, "b": 4.454, "c": 8.904, "beta": 103.14}, "sites": [["La", "4i", 0.1644, 0, 0.5902], ["La", "4i", 0.1718, 0, 0.0778], ["La", "4i", 0.497, 0, 0.2639], ["Sb", "4i", 0.3342, 0, 0.6681], ["Te", "2a", 0, 0, 0], ["Se", "2c", 0, 0, 0.5], ["Se", "4i", 0.334, 0, 0.1661]], "relaxed_in": "r²SCAN+rVV10", "starting_structure": "a calculated one from the Alexandria database"}, "values": {"mean_charges_e": {"La": 1.55, "Sb": -1.69, "Te": -1.4, "Se": -1.51}, "mean_basin_volumes_Å3": {"La": 24.1, "Sb": 42.8, "Te": 41.8, "Se": 34.1}}, "ground_state": {"method": "r²SCAN+rVV10", "program": "our DFT code", "energy_above_hull_meV_per_atom": 17, "magnetic_order": "none"}, "run_times": {"this_property": ["Our DFT code, r²SCAN+rVV10 single point with Bader charges (12 atoms, 270 k-points): 31 s on 16 vCPUs (AMD EPYC)."]}}